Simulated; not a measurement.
{"formula": "NaFeO2", "space_group": "P4_12_12", "property": "vacancy", "of": {"defect": "Na vacancy", "charge": 0}, "method": {"name": "r²SCAN+U (U = 2.5 eV on Fe) supercell, relaxed in a fixed cell", "program": "dft", "known_error": ""}, "notes": ["It is in an antiferromagnetic supercell of 64 atoms that repeats every 10.7 Å.", "In the compound the chemical potential of Na is at most its element's, and wherever it is lower, the vacancy costs less by as much.", "Only the neutral defect was calculated, though in a crystal with a gap a charged one may cost less.", "The remaining notes are on the crystal's structure and ground state.", "A real form can lie above another if it is made at high pressure or temperature. DFT can also misrank two forms, as r²SCAN puts rutile above anatase, and hcp Co above bcc.", "In our tests on oxides, the gap in r²SCAN with a U missed measured ones by 0.5 eV on average, and was about as often too wide as too narrow.", "r²SCAN+U can choose the wrong magnetic order, or give one to a crystal that really has none."], "values": {"formation_energy_with_its_atom_put_in_its_element_eV": 4.18, "element_as": "bcc Na (space group Im-3m)", "change_of_net_moment_muB": null}, "structure": {"cell": {"a": 5.562, "c": 7.185}, "sites": [["Na", "4a", 0.198, 0.198, 0], ["Fe", "4a", 0.8141, 0.8141, 0], ["O", "8b", 0.1464, 0.7783, 0.9636]], "relaxed_in": "r²SCAN+U (U = 2.5 eV on Fe)", "starting_structure": "a calculated one from the Materials Project"}, "ground_state": {"method": "r²SCAN+U", "program": "dft", "energy_above_hull_meV_per_atom": 10, "magnetic_order": "antiferromagnetic"}, "notes_on_the_results": {"notes": ["Relaxing moves the nearest atoms: 4 O by 0.07 to 0.29 Å outwards. The distances that shorten by 0.4 Å or more, to under 3.6 Å, are 2 Na–O from 3.25 to 2.81 Å.", "It has a net moment of 0.69 μB. This cell's electrons don't divide between the spins in whole numbers, as a lone defect's would, so its moment is unsure. The crystal's gap in r²SCAN+U is 3.53 eV, and the vacancy leaves 1.0 empty states about 0.1 eV above the valence band.", "If Na's charge in the crystal is +1, as was assumed, its vacancy leaves one hole. A U can hold it on single atoms, so relaxations were started with it on chosen atoms, and with none chosen. In the lowest, no single atom with a U takes up much of it. Every start ended in that state. No start put a hole on an anion. Other placements may be lower.", "A learned potential (PET-OMat) gave DFT its first guess, and found no other low minimum by pushing the atoms around this vacancy.", "The remaining notes are on the crystal's structure and ground state.", "The crystal lies 10 meV per atom above another structure of this formula, one from the Materials Project in space group R-3m."]}, "run_times": {"this_property": ["The learned potential PET-OMat, relaxations of a supercell with a vacancy (63 atoms, 1 defect position): 43 s on 16 vCPUs (AMD EPYC).", "r²SCAN+U relaxation in a fixed cell, 4 runs (2×2×2 k-mesh, spin-polarised): from 26 s (64 atoms, 5 steps) to 2.1 min (63 atoms, 8 steps) on 16 vCPUs (AMD EPYC), summing to 4.5 min.", "r²SCAN+U single point, 2 runs (16 atoms, spin-polarised): 13 s (32 k-points) and 20 s (64 k-points) on 4 vCPUs (AMD EPYC).", "r²SCAN+U single point (63 atoms, 16 k-points, spin-polarised): 39 s on 16 vCPUs (AMD EPYC).", "Together these used 96 vCPU-minutes.", "Its runs, timed or not, include those on the perfect crystal, but not any shared ones behind its element's energy."]}}